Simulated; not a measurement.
{"formula": "Ca2CuSi", "space_group": "R3m", "property": "electric field gradients and quadrupole couplings", "method": {"name": "r²SCAN+rVV10", "program": "dft", "known_error": "In our tests on 74 crystals, none a known magnet or with a U, 83 quadrupole couplings lay typically 10% from the measured ones, but small ones can be far off, and in four salts with nearly degenerate d orbitals Fe's Mössbauer splittings were mostly 1.6 to 3 times too large."}, "notes": ["The gradients are for atoms at rest. Vzz is the tensor's principal value of largest size. A coupling is the size of eQVzz/h, for the isotope's tabulated quadrupole moment Q (Stone, IAEA, INDC(NDS)-0833, 2021). A site's number counts its element's sites in the structure's order.", "The gradients are those of the magnetic state, whose order, uneven filling of the orbitals or slight distortion can give a site a gradient or an asymmetry that the structure's symmetry forbids. Where it makes a site's atoms differ, the largest is given. An NQR line leaves out the hyperfine field of that order, which would split it."], "caution": "Some of these results are doubtful; see the notes after them.", "values": {"sites": {"Ca1": {"Vzz_1e21_V_per_m2": -0.6, "asymmetry": 0.0, "isotope": "43Ca", "quadrupole_coupling_size_MHz": 0.588, "highest_NQR_line_MHz": 0.126}, "Ca2": {"Vzz_1e21_V_per_m2": -0.67, "asymmetry": 0.0, "isotope": "43Ca", "quadrupole_coupling_size_MHz": 0.659, "highest_NQR_line_MHz": 0.141}, "Cu": {"Vzz_1e21_V_per_m2": 7.75, "asymmetry": 0.0, "Vzz_axis": "along c", "isotope": "63Cu", "quadrupole_coupling_size_MHz": 41.2, "highest_NQR_line_MHz": 20.6}, "Si": {"Vzz_1e21_V_per_m2": 1.57, "asymmetry": 0.0}}}, "structure": {"cell": {"a": 4.081, "c": 22.419}, "sites": [["Ca", "3a", 0, 0, 0], ["Ca", "3a", 0, 0, 0.173], ["Cu", "3a", 0, 0, 0.4196], ["Si", "3a", 0, 0, 0.7536]], "relaxed_in": "r²SCAN+rVV10", "starting_structure": "a calculated one from the Alexandria database"}, "ground_state": {"method": "r²SCAN+rVV10", "program": "dft", "energy_above_hull_meV_per_atom": 50, "magnetic_order": "ferromagnetic", "kind_of_order_is_decided_in_this_method": false}, "notes_on_the_results": {"notes": ["By Löwdin's projections, Cu's d orbitals hold 9.70 electrons, and dxy + dx²−y² − (dxz + dyz)/2 − dz² is −0.06, with z along the axis of Vzz. These counts move charge from anions to cations, so they compare only between sites with like neighbours, and to about 0.03 electron. A positive imbalance makes Vzz more positive, but uneven p orbitals, which aren't counted, often outweigh it.", "At Ca1, Ca2 and Si, a coarser mesh of k-points may change the gradient by up to a quarter, or by 0.04 × 10²¹ V/m² where it is small.", "The remaining notes are on the crystal's structure and ground state.", "The magnetic order is undecided, since a rougher run with opposed spins, which are slight within the atomic spheres, ended near or below parallel spins and wasn't followed up. DFT often gives a metal weak moments that the real one lacks, so this one's may not be real."]}, "run_times": {"this_property": ["r²SCAN+rVV10 single point with electric field gradients, 2 runs (4 atoms, spin-polarised): 75 s (4,000 k-points) and 3.6 min (10,800 k-points) on 16 vCPUs (AMD EPYC).", "r²SCAN+rVV10 single point (4 atoms, 2,048 k-points, spin-polarised): 52 s on 16 vCPUs (Intel Xeon).", "Together these used 91 vCPU-minutes."]}}